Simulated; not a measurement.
{"formula": "Mg3ZnTe4", "space_group": "P-43m", "property": "infrared spectrum", "method": {"name": "r²SCAN+rVV10, from the harmonic vibrations at Γ and the Born charges, with the response to a field in r²SCAN", "program": "dft", "known_error": "In our tests of r²SCAN on 200 measured infrared and Raman lines of 41 crystals, half of the frequencies were within 1.6% and nine in ten within 7%, soft ones worst, but no intensity was compared with a measurement."}, "notes": ["By symmetry, the optical modes are A1 + E, seen in Raman spectra alone; 4T2, seen in both Raman and infrared spectra; and 2T1, seen in neither.", "Only a few kinds of bond are examined in naming a mode's motion, so it may also stretch others.", "The lines are at their harmonic, transverse frequencies. Stability away from Γ wasn't calculated. Intensities are areas, averaged over directions and for a mole of the formula as it's written. A relative one has the largest as 100, and is null where symmetry forbids the line. Only the main shares of the kinetic energy are given.", "The values leave out spin–orbit coupling.", "The remaining notes are on the crystal's structure and ground state.", "The gap in r²SCAN+rVV10 is typically 20 to 30% too narrow, by our tests.", "With spin–orbit coupling a gap in r²SCAN+rVV10 is usually too narrow, so it needn't be nearer the real one than the gap without."], "values": {"infrared_active_lines": 4, "strongest_line_cm-1": 243, "its_intensity_km_per_mol": 1214, "total_intensity_km_per_mol": 1871, "highest_polar_longitudinal_frequency_cm-1": 296, "lines": [{"frequency_cm-1": 55, "symmetry": "T2", "relative_intensity": 0, "raman_active": true, "kinetic_energy": "Te 68%, Zn 23%"}, {"frequency_cm-1": 56, "symmetry": "T1", "relative_intensity": null, "raman_active": false, "kinetic_energy": "Te 83%, Mg 17%"}, {"frequency_cm-1": 127, "symmetry": "E", "relative_intensity": null, "raman_active": true, "kinetic_energy": "Te 100%"}, {"frequency_cm-1": 130, "symmetry": "A1", "relative_intensity": null, "raman_active": true, "kinetic_energy": "Te 100%"}, {"frequency_cm-1": 162, "symmetry": "T2", "relative_intensity": 23, "raman_active": true, "kinetic_energy": "Zn 65%, Te 35%", "motion": "stretches Zn–Te"}, {"frequency_cm-1": 242, "symmetry": "T1", "relative_intensity": null, "raman_active": false, "kinetic_energy": "Mg 83%, Te 17%", "motion": "stretches Mg–Te"}, {"frequency_cm-1": 243, "symmetry": "T2", "relative_intensity": 100, "raman_active": true, "kinetic_energy": "Mg 83%, Te 16%", "motion": "stretches Mg–Te"}, {"frequency_cm-1": 279, "symmetry": "T2", "relative_intensity": 31, "raman_active": true, "kinetic_energy": "Mg 96%", "motion": "stretches Mg–Te"}]}, "structure": {"cell": {"a": 6.352}, "sites": [["Mg", "3c", 0, 0.5, 0.5], ["Zn", "1a", 0, 0, 0], ["Te", "4e", 0.2421, 0.2421, 0.2421]], "relaxed_in": "r²SCAN+rVV10", "starting_structure": "a calculated one from the Alexandria database"}, "ground_state": {"method": "r²SCAN+rVV10", "program": "dft", "energy_above_hull_meV_per_atom": 15, "magnetic_order": "none"}, "notes_on_the_results": {"notes": ["The Born charges, as means over directions and each element's atoms, are 1.91 for Mg, 2.06 for Zn and −1.95 for Te. A flat surface's strongest phonon polariton, at which the permittivity is −1, lies at 292 cm⁻¹."]}, "run_times": {"this_property": ["r²SCAN+rVV10 finite-difference Γ-point phonons with their ground state (8 atoms, 54 k-points): 20 s on 16 vCPUs (AMD EPYC).", "r²SCAN DFPT permittivity and Born charges with their ground state (8 atoms, 54 k-points, further k-points of its own for the field's response): 31 s on 4 vCPUs (AMD EPYC).", "Together these used 7.4 vCPU-minutes."]}}